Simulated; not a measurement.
{"formula": "ErIr3B2", "space_group": "P6/mmm", "property": "Bader charges", "method": {"name": "r²SCAN, with Bader's analysis of the density", "program": "our DFT code", "known_error": "In our tests on ten compounds of lanthanides with 4f in the core, our DFT code's charge on the lanthanide was 0.03 to 0.08 e higher than VASP's, and no other element's differed by more."}, "notes": ["A Bader charge is not an oxidation state: in a salt it's usually smaller, and in an alloy it also counts how the atoms share the space.", "Our own script averages the atoms' charges, and gives any maximum of the density on a bond between two like atoms of a non-metal or metalloid to those atoms.", "Electrons between the atoms, as in an electride, count as an atom's unless the density has a maximum there.", "The values leave out spin–orbit coupling.", "The remaining notes are on the crystal's structure and ground state.", "Er is calculated as trivalent, with its 4f electrons held in the core, so their moment and levels are left out. Its PAW file is pslibrary's, regenerated with an added f projector that was set by agreement with VASP.", "The ground state's values with spin–orbit coupling are our DFT code's without it, plus the changes that VASP finds in r²SCAN, since our DFT code can't add it with our PAW files that hold 4f electrons in the core."], "structure": {"cell": {"a": 5.426, "c": 3.115}, "sites": [["Er", "1a", 0, 0, 0], ["Ir", "3g", 0.5, 0, 0.5], ["B", "2c", "1/3", "2/3", 0]], "relaxed_in": "r²SCAN", "starting_structure": "a calculated one from the Materials Project"}, "values": {"mean_charges_e": {"Er": 1.75, "Ir": -0.62, "B": 0.05}, "mean_basin_volumes_Å3": {"Er": 14.0, "Ir": 17.2, "B": 6.9}}, "ground_state": {"method": "r²SCAN", "program": "our DFT code", "energy_above_hull_meV_per_atom": 5, "magnetic_order_without_4f_moments": "none"}, "run_times": {"this_property": ["Our DFT code, r²SCAN single point with Bader charges (6 atoms, 1,296 k-points): 22 s on 4 vCPUs (AMD EPYC)."]}}